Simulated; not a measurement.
{"formula": "YNiAl4", "space_group": "Pmma", "property": "plasma frequency and Fermi velocity", "method": {"name": "r²SCAN", "program": "The DFT code and BoltzTraP2 26.3.1", "known_error": "In our tests on 28 metals, its plasma frequencies missed the measured ones by 13% in the median and were mostly too high, most of all in the magnets Fe and FeSn, at 1.7 and 2.6 times the measured."}, "notes": ["BoltzTraP2 interpolated the bands from 1176 irreducible k-points. The sums over the Fermi surface are at 300 K, without spin–orbit coupling. The plasma frequency is Drude's, unscreened. All electrons are taken to have one mean free path λ, which isn't calculated. Correlations that make electrons heavier are left out."], "structure": {"cell": {"a": 7.658, "b": 3.946, "c": 6.76}, "sites": [["Y", "2e", 0.25, 0, 0.3755], ["Ni", "2e", 0.25, 0, 0.8119], ["Al", "2a", 0, 0, 0], ["Al", "2f", 0.25, 0.5, 0.0428], ["Al", "4j", 0.0711, 0.5, 0.6888]], "relaxed_in": "r²SCAN", "starting_structure": "a calculated one from the Alexandria database"}, "values": {"plasma_frequency_eV": 3.29, "rms_fermi_velocity_1e5_m_per_s": 3.96, "resistivity_times_mean_free_path_1e-16_ohm_m2": 19.7, "lowest_plasma_frequency_eV": 2.99, "highest_plasma_frequency_eV": 3.47, "resistivity_times_mean_free_path_along_best_axis_1e-16_ohm_m2": 17.1, "resistivity_times_mean_free_path_along_worst_axis_1e-16_ohm_m2": 23.9}, "ground_state": {"method": "r²SCAN", "program": "dft", "energy_above_hull_meV_per_atom": 64, "magnetic_order": "none"}, "notes_on_the_results": {"notes": ["The plasma frequency is 3.47 eV along b, 3.40 along a and 2.99 along c, with a root mean square of 3.29. On their own k-mesh, these sums have 0.45 states per eV and atom at the Fermi level.", "The resistivity times λ is 17.1 × 10⁻¹⁶ Ω m² along b, 19.3 along a and 23.9 along c, with a harmonic mean of 19.7.", "The remaining notes are on the crystal's structure and ground state.", "The crystal lies 64 meV per atom above another structure of this formula, one from the Materials Project in space group Cmcm."]}, "run_times": {"this_property": ["r²SCAN single point with band energies, 7 runs (12 atoms, 224 k-points): from 7 s (bands at 75 k-points) to 33 s (bands at 1,176 k-points) on 16 vCPUs (Intel Xeon), summing to 1.9 min.", "BoltzTraP2, band interpolation and Boltzmann transport, 4 runs (12 atoms, 7 bands): from 5 s (75 irreducible k-points) to 13 s (1,176 irreducible k-points) on 4 vCPUs (AMD EPYC), summing to 28 s.", "Together these used 32 vCPU-minutes."]}}